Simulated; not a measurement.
{"material": "amorphous As₄₂Te₃₉Se₁₉", "family": "infrared chalcogenide glasses", "design": {"base": "As", "second": "Se", "second_percent": 19, "third": "Te", "third_percent": 39, "fourth": null, "fourth_percent": 0}, "nominal_atomic_percent": {"As": 42.0, "Se": 19.0, "Te": 39.0}, "method": "One cell of this glass, which learned potentials quenched from the melt and DFT then relaxed. One cell's values scatter about the glass's. The melts were cooled under a load, which was chosen to bring six trial glasses near their measured densities. So fast a quench leaves more disorder than a real glass has, and the composition may really crystallise or unmix. VASP then calculated the cells in r²SCAN+rVV10 at one k-point, without spin. A cell counts as relaxed if no force is over 0.15 eV/Å. A learned potential proposes how the ions follow a strain or a field, and directions in which it slides are pinned. That can leave one cell's modulus a fifth too high. The moduli are Voigt's averages, an upper bound. Neighbours are counted within 0.4 Å of the sum of their covalent radii but not across four-membered rings, and their means are over the atoms. The mean bond length averages each kind of bond's median. The formation energy is from the elements' crystals and molecules, whose runs had their own cutoff and k-meshes, with no correction. The electrons' responses are plain r²SCAN's. The spectrum is of independent electrons on a finer mesh, with the empty bands raised by HSE06's shift. Tauc's line is fitted where α is 100,000 to 400,000 per cm. The index is at 1550 nm, from that spectrum alone. The index leaves out the defects' absorption, below the Tauc gap or under 0.25 eV in r²SCAN. A nearly gapless cell's index can be a fifth from the others'.", "check_against_measurements": {"summary": "Against measurements on chalcogenide films and glasses, this method's mean error, and its root-mean-square error in a change, were: density 3% low and 4% (32 cases, and 1 with no value); Young's modulus 14% low and 20% (32 cases); index 7% high and 11% (18 cases); dielectric constant κ 4% high and 24% (8 cases, and 2 with no value); Tauc gap 22% low and 29% (27 cases). Over amorphous materials of all sorts, they were 1% high and 2% for 50 bond lengths, and 1% high and 13% for 53 coordination numbers. Between like materials the Tauc gap did no better than predicting no change. There were too few cases to judge dielectric constant κ. No formation energy or thermal conductivity was compared.", "properties": {"density": {"bar": "met", "least_change_taken_as_resolved": "10%"}, "Young's modulus": {"bar": "missed, with an error in a change of 20%, against a bar of 13% and 44% for predicting no change", "least_change_taken_as_resolved": "22%"}, "refractive index": {"bar": "missed, with an error in a change of 11%, against a bar of 3.5% and 22% for predicting no change", "least_change_taken_as_resolved": "13%"}, "mean bond length": {"bar": "missed, with an error in a change of 2.7% among films, against a bar of 2% and 22% for predicting no change", "least_change_taken_as_resolved": "4%"}, "mean coordination number": {"bar": "missed, with an error in a change of 13% (15% among films), against a bar of 10% and 69% for predicting no change", "least_change_taken_as_resolved": "17%"}}, "failed": {"Tauc gap, between like materials": "an error in a change of 29%, against a bar of 9% and 24% for predicting no change"}}, "atoms_in_the_cell": {"As": 42, "Se": 19, "Te": 39}, "density_g_per_cm3": 5.142, "youngs_modulus_gpa": 20.243, "mean_coordination": 2.48, "mean_bond_length_angstrom": 2.583, "formation_energy_ev_per_atom": 0.072, "static_dielectric_constant": 20.92, "refractive_index": 3.976, "tauc_gap_ev": 0.836, "bulk_modulus_gpa": 16.568, "shear_modulus_gpa": 7.807, "electronic_dielectric_constant": 13.723, "hse06_gap_between_levels_at_gamma_ev": 1.02, "failures": [], "structure_from_the_learned_potential": {"cubic_cell_side_angstrom": 14.562, "positions_angstrom": {"As": [[8.123, 3.871, 9.171], [5.603, 2.188, 0.634], [12.196, 6.088, 5.022], [1.552, 7.668, 5.498], [10.801, 9.162, 6.283], [4.438, 11.945, 3.266], [8.425, 10.228, 12.852], [3.419, 5.196, 0.569], [14.173, 0.797, 4.735], [4.491, 14.545, 0.471], [12.833, 5.211, 10.339], [6.974, 14.332, 7.635], [2.624, 11.737, 7.855], [1.389, 0.494, 12.144], [2.097, 0.386, 9.774], [13.836, 9.517, 2.648], [5.033, 13.711, 4.926], [11.979, 3.1, 13.024], [5.182, 1.479, 8.064], [8.708, 8.921, 7.533], [6.394, 7.027, 11.115], [5.931, 2.403, 3.052], [9.95, 5.7, 12.109], [2.948, 9.665, 12.828], [7.935, 3.58, 6.686], [13.04, 2.748, 1.861], [8.325, 7.359, 3.612], [2.578, 9.141, 9.387], [5.878, 5.543, 0.418], [0.501, 13.207, 3.936], [3.41, 2.01, 12.433], [11.666, 11.199, 11.846], [3.267, 7.755, 11.298], [0.595, 5.954, 9.7], [2.511, 12.899, 12.687], [3.197, 2.723, 0.327], [12.952, 13.031, 2.491], [10.238, 4.907, 0.976], [10.516, 1.511, 11.787], [12.868, 0.054, 10.163], [12.389, 11.126, 3.946], [6.461, 2.233, 10.074]], "Se": [[5.566, 3.214, 6.509], [10.355, 8.599, 3.962], [8.83, 7.252, 10.675], [6.204, 11.217, 12.971], [7.797, 11.096, 7.314], [5.801, 7.932, 0.075], [12.959, 13.202, 12.135], [3.969, 10.522, 6.338], [12.134, 6.78, 12.079], [4.085, 0.862, 3.535], [12.775, 1.334, 14.451], [7.571, 0.096, 9.974], [9.508, 12.23, 12.099], [9.047, 6.543, 14.206], [13.862, 3.354, 11.529], [0.174, 13.916, 8.791], [1.356, 6.439, 11.919], [0.515, 1.891, 2.752], [5.088, 0.292, 12.673]], "Te": [[9.753, 12.334, 1.859], [5.466, 5.641, 9.086], [4.526, 8.235, 7.72], [8.334, 1.137, 2.705], [14.124, 4.823, 0.545], [5.817, 4.847, 12.429], [4.411, 12.705, 9.632], [12.253, 6.485, 1.642], [1.453, 3.719, 6.678], [6.365, 10.218, 3.79], [10.427, 2.477, 9.342], [8.343, 11.83, 4.814], [1.612, 12.821, 0.673], [3.889, 8.63, 1.709], [1.004, 10.991, 11.617], [11.693, 0.304, 3.998], [3.281, 4.51, 3.139], [13.455, 3.183, 7.688], [8.937, 4.781, 3.28], [2.778, 13.934, 6.303], [3.907, 6.54, 5.032], [8.681, 1.121, 6.184], [11.779, 3.547, 5.511], [8.665, 0.169, 0.088], [0.129, 8.38, 8.791], [13.954, 11.871, 5.907], [7.496, 7.07, 6.098], [11.652, 6.957, 7.455], [5.737, 10.38, 10.505], [0.215, 5.709, 4.374], [11.854, 10.922, 9.222], [14.031, 11.004, 0.447], [8.447, 2.51, 13.026], [11.002, 13.478, 8.731], [2.198, 3.012, 9.296], [1.629, 9.737, 3.757], [9.429, 9.873, 0.742], [1.699, 8.277, 0.064], [6.082, 12.691, 1.359]]}}, "structure_relaxed_by_dft": {"cubic_cell_side_angstrom": 14.593, "positions_angstrom": {"As": [[8.154, 3.844, 9.097], [5.527, 2.266, 0.59], [12.087, 5.93, 5.06], [1.924, 7.379, 5.642], [10.947, 9.192, 6.462], [4.417, 12.069, 3.324], [8.331, 10.342, 13.018], [3.393, 5.363, 0.387], [14.197, 0.804, 4.693], [4.455, 0.039, 0.549], [12.808, 5.112, 10.154], [6.874, 14.232, 7.837], [2.559, 11.892, 7.741], [1.392, 0.438, 12.172], [1.919, 0.422, 9.744], [14.201, 9.323, 2.862], [5.02, 13.849, 4.987], [11.923, 3.051, 12.988], [5.192, 1.458, 8.15], [8.79, 8.992, 7.654], [6.254, 7.095, 10.982], [5.861, 2.562, 3.014], [9.734, 5.643, 12.038], [3.218, 9.647, 12.627], [8.082, 3.311, 6.645], [13.035, 2.775, 1.813], [8.443, 7.614, 3.712], [2.517, 9.17, 9.188], [5.846, 5.853, 0.303], [0.642, 13.274, 3.992], [3.424, 1.961, 12.384], [11.613, 11.194, 12.128], [3.047, 7.67, 11.142], [0.536, 6.018, 9.727], [2.681, 12.904, 12.527], [3.131, 2.837, 0.201], [13.221, 12.874, 2.449], [10.183, 5.044, 0.945], [10.44, 1.427, 11.794], [12.636, 14.516, 10.128], [12.69, 11.026, 3.964], [6.512, 2.256, 10.129]], "Se": [[5.695, 3.028, 6.46], [10.599, 8.624, 4.123], [8.665, 7.295, 10.648], [6.2, 11.493, 13.327], [7.887, 11.143, 7.373], [5.636, 8.195, 14.392], [12.979, 13.171, 12.134], [4.248, 10.865, 6.466], [11.92, 6.67, 11.887], [4.067, 0.974, 3.571], [12.823, 1.361, 14.439], [7.575, 0.09, 10.12], [9.512, 12.323, 12.333], [9.009, 6.637, 14.14], [13.812, 3.293, 11.48], [14.59, 13.964, 8.776], [0.862, 7.044, 11.864], [0.48, 1.809, 2.643], [5.1, 0.236, 12.763]], "Te": [[9.765, 12.314, 1.948], [5.36, 5.714, 8.928], [4.549, 8.288, 7.651], [8.284, 1.377, 2.719], [14.054, 4.833, 0.488], [5.814, 4.956, 12.405], [4.036, 12.962, 9.869], [12.236, 6.552, 1.63], [1.643, 3.979, 6.615], [6.349, 10.304, 3.806], [10.496, 2.684, 9.494], [8.453, 11.805, 4.766], [1.858, 12.597, 0.626], [3.941, 8.834, 1.765], [1.089, 10.962, 11.694], [11.819, 0.065, 3.769], [3.016, 4.555, 2.898], [13.814, 3.161, 7.739], [8.853, 5.034, 3.235], [2.762, 14.157, 6.346], [4.192, 6.228, 4.774], [8.725, 0.787, 6.387], [11.879, 3.393, 5.73], [8.694, 0.261, 0.186], [0.167, 8.279, 8.376], [14.132, 11.907, 5.985], [7.658, 7.103, 6.17], [11.655, 6.835, 7.476], [5.313, 10.598, 10.917], [0.195, 5.745, 4.378], [11.814, 10.665, 9.54], [0.069, 10.473, 0.437], [8.368, 2.483, 13.006], [10.883, 13.108, 8.759], [2.202, 3.069, 9.317], [1.895, 9.63, 4.082], [9.462, 9.844, 0.789], [1.783, 8.025, 0.244], [6.175, 12.969, 1.56]]}}, "run_times": ["melt and quench on a learned NEP in LAMMPS, and an anneal on PET-MAD-S 1.6, 6 runs (100 atoms): 1,246 to 1,586 s each on 4 vCPUs (AMD EPYC).", "r²SCAN+rVV10 relaxation in VASP, 6 runs (100 atoms): 416 to 1,340 s each on 16 vCPUs (AMD EPYC).", "r²SCAN response to a field in VASP, 3 runs (100 atoms): 2,516 to 3,585 s each on 16 vCPUs (AMD EPYC).", "r²SCAN+rVV10 force constants in VASP, 3 runs (100 atoms): 506 to 786 s each on 16 vCPUs (AMD EPYC).", "r²SCAN+rVV10 elastic constants in VASP, with no result: 1,375 s on 16 vCPUs (AMD EPYC).", "HSE06 levels in VASP, 4 runs (100 atoms): 189 to 266 s each on 16 vCPUs (AMD EPYC, Intel Xeon).", "r²SCAN optical spectrum in VASP, 4 runs (100 atoms): 602 to 706 s each on 16 vCPUs (AMD EPYC).", "r²SCAN response to a field in VASP, with no result: 120 s on 16 vCPUs (AMD EPYC).", "r²SCAN+rVV10 elastic constants in VASP, 5 runs (100 atoms): 862 to 1,846 s each on 16 vCPUs (AMD EPYC)."]}